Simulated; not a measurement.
{"material": "amorphous Al₈₂Zr₁₃Ta₅ oxide", "nominal_atomic_percent": {"Al": 31.36, "O": 61.76, "Ta": 1.91, "Zr": 4.97}, "how_its_cells_were_made": "The learned potential PET-MAD-S 1.6 cooled 6 melts of about 102 atoms (starting temperature 2900 to 3400 K) at 64 to 74 K/ps, with its pressure corrected to DFT's, to 45% of their starting temperature, and then to 300 K in a few ps. VASP, in r²SCAN+rVV10 without spin, then relaxed each glass's atoms and volume at 0 K. Springs kept the hot anions from pairing. So fast a quench leaves more disorder than a real glass has, and the composition may really crystallise or unmix.", "cell": "Number 3 of 6. One cell's values scatter about the glass's.", "atoms_in_the_cell": {"Al": 32, "O": 63, "Ta": 2, "Zr": 5}, "structure": {"method": "A learned potential's quench, last relaxed in r²SCAN+rVV10 by our DFT code.", "cubic_cell_side_angstrom": 10.324, "positions_angstrom": {"Al": [[3.29, 7.58, 1.72], [1.75, 4.19, 1.63], [5.23, 9.95, 0.56], [5.91, 2.41, 1.74], [9.14, 2.52, 1.61], [0.17, 1.76, 9.96], [2.91, 4.15, 6.07], [5.29, 4.56, 7.49], [5.16, 1.47, 8.4], [3.84, 2.75, 4.08], [5.76, 9.88, 6.08], [2.72, 0.05, 9.05], [7.87, 0.46, 0.11], [6.39, 3.72, 4.84], [0.02, 3.42, 7.15], [1.09, 6.51, 4.35], [1.47, 9.12, 3.68], [7.96, 8.06, 1.19], [8.79, 6.0, 9.09], [0.88, 9.26, 6.61], [0.43, 6.94, 1.0], [0.56, 9.74, 1.09], [8.74, 1.38, 6.11], [8.78, 8.62, 4.06], [7.66, 3.01, 8.7], [4.69, 10.28, 3.14], [3.15, 0.45, 5.9], [6.6, 6.38, 3.24], [7.27, 4.94, 0.69], [7.45, 0.99, 3.74], [9.32, 4.67, 3.25], [2.6, 3.13, 8.9]], "O": [[6.05, 5.75, 1.75], [9.84, 2.92, 3.27], [10.2, 8.06, 7.57], [5.24, 6.87, 4.16], [10.32, 2.29, 5.69], [3.6, 3.97, 7.73], [5.35, 5.6, 8.97], [6.09, 8.68, 7.43], [4.09, 9.04, 5.56], [9.53, 5.16, 7.52], [7.36, 0.22, 6.57], [6.1, 10.22, 4.21], [8.58, 2.11, 9.93], [7.49, 1.67, 2.07], [2.61, 5.52, 4.81], [0.91, 2.65, 8.56], [8.73, 2.62, 7.41], [0.11, 8.03, 3.87], [4.39, 7.19, 0.29], [2.76, 3.99, 0.09], [4.16, 9.47, 9.53], [8.43, 4.2, 1.76], [3.65, 0.93, 4.13], [2.26, 10.09, 7.4], [1.25, 0.27, 9.97], [3.52, 1.64, 9.08], [2.59, 7.74, 3.54], [6.93, 9.42, 0.96], [9.68, 8.38, 1.18], [2.72, 7.27, 8.5], [2.4, 3.16, 3.01], [8.43, 9.64, 9.16], [7.76, 7.67, 2.92], [7.92, 7.01, 7.91], [1.67, 7.55, 5.94], [9.68, 10.2, 6.69], [9.56, 0.67, 1.04], [8.87, 0.04, 4.04], [5.46, 3.05, 3.31], [4.37, 8.98, 2.03], [0.18, 6.24, 9.7], [1.26, 0.12, 2.59], [4.45, 6.32, 6.74], [1.72, 8.17, 1.09], [6.73, 4.75, 6.39], [2.99, 5.74, 1.81], [6.18, 0.84, 9.71], [4.71, 0.84, 6.78], [7.51, 2.29, 4.94], [7.9, 4.55, 9.4], [7.53, 5.09, 4.08], [6.01, 2.97, 8.09], [8.16, 7.93, 5.55], [7.98, 6.6, 0.29], [4.9, 1.0, 1.69], [4.62, 3.83, 5.39], [5.9, 3.63, 0.53], [0.48, 2.99, 0.91], [0.46, 5.57, 2.27], [9.93, 5.53, 4.74], [1.53, 10.16, 5.11], [1.39, 4.61, 6.88], [2.53, 2.45, 5.5]], "Ta": [[8.25, 8.96, 7.48], [3.76, 7.15, 5.21]], "Zr": [[1.06, 1.82, 4.04], [4.67, 7.55, 8.59], [1.12, 6.46, 7.8], [4.45, 5.18, 0.48], [8.3, 5.95, 6.1]]}}, "density": {"method": "The volume that VASP's r²SCAN+rVV10 gave after the learned potential's quench.", "known_error": "It was 4% from the measured density (root mean square) in 45 oxide glasses and dense films.", "g_per_cm3": 4.06}, "thermal_conductivity": {"method": "Calculated by the harmonic theory of Allen and Feldman, in r²SCAN+rVV10 without spin, by our plane-wave PAW DFT code. That relaxed the cell's atoms again at its volume, to 0.003 eV/Å, and found its force constants by perturbation theory, at 500 eV and Γ. They were interpolated to 4×4×4 wavevectors, with the long-ranged forces of the Born charges. A mode's diffusivity sums its couplings to the others by the heat flux, and we gave that sum's delta function a Gaussian's standard deviation of 1.4 meV, which is four spacings of the lower half of the modes. The modes have Bose–Einstein statistics, and the structure is frozen at every temperature. Anharmonicity, the long free paths of sound waves, any electrons' heat and a film's interfaces are left out.", "known_error": "It usually reads low, and it failed its check on films. For about 55 bulk oxide glasses at room temperature, it gave a median 0.8 of the measured value, and 0.65 to 1.1 for eight in ten. About a quarter of those were measured as diffusivities, which we multiplied by our own heat capacities. For 19 oxide and nitride films the median was 0.8 too, but that range was 0.5 to 1.6, and it predicted the changes between one laboratory's films no better than assuming none. In–Zn and In–Ga–Zn oxides read 0.45 to 0.75, and no oxide of Hf or Zr could be checked. Other temperatures are nearly unchecked, and the cold values can be much lower still, as Si₃N₄'s was at 100 K.", "at_300_k_w_per_m_k": 1.34, "along_x_y_and_z_at_300_k_w_per_m_k": [1.42, 1.26, 1.33], "by_temperature_w_per_m_k": {"100 K": 0.499, "150 K": 0.799, "200 K": 1.03, "250 K": 1.21, "300 K": 1.34, "400 K": 1.5, "500 K": 1.6, "600 K": 1.65}}, "dielectric_response": {"method": "Perturbation theory in r²SCAN+rVV10 by our DFT code, on a shifted 2×2×2 mesh, with the ions' part from the harmonic modes at Γ. One soft mode can dominate that part in a cell.", "known_error": "These weren't themselves checked against measurements. In 356 oxide cells both constants were a median 2% above those of a method in VASP, whose static constant erred by about 25% against measured oxides. That one was 1.6 to 1.8 times too high for five of nine films with much La or Zr, and only 0.4 to 0.6 of the four highest measured constants, those of Nb₂O₅, SrTa₂O₆, LaLuO₃ and a bismuth borate.", "electronic_dielectric_constant": 3.25, "static_dielectric_constant": 10.7, "mean_born_charges_e": {"Al": 2.9, "O": -2.0, "Ta": 5.17, "Zr": 4.55}}, "run_times": ["r²SCAN+rVV10 relaxation, perturbation theory with a field and Allen–Feldman sums in our DFT code (102 atoms): 397 s on 16 vCPUs (AMD EPYC)."]}